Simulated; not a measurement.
{"formula": "C16H14Br2CuN2O4", "space_group": "C2/c", "property": "refractive index and optical absorption", "method": {"name": "r²SCAN+rVV10 by independent particles, moved to HSE06's gap, without excitons, local fields, phonons or spin–orbit coupling", "program": "dft", "known_error": "We have no test on magnets, and in our tests on 54 other crystals with direct gaps over 1.2 eV, it missed the refractive index measured below the gap by 3% on average."}, "notes": ["The onsets share the error of HSE06's gap. In our tests on nine magnetic oxides of copper, HSE06's gap was always wider than the measured one, by 1.4 eV on average.", "Coordinates of k are in the reciprocal axes of the conventional cell.", "The remaining notes are on the crystal's structure and ground state.", "Without a U, the gap in r²SCAN+rVV10 of a compound with moments on an open d shell can be several times too narrow.", "r²SCAN+rVV10 can choose the wrong magnetic order, or give one to a crystal that really has none."], "caution": "Some of these results are doubtful; see the notes after them.", "values": {"refractive_index_at_long_wavelengths": 1.87, "electronic_permittivity": 3.49, "refractive_index_at_589_nm": 1.94, "refractive_index_at_589_nm_by_polarisation": {"along b": 1.71, "at 14° from c": 1.88, "at 40° from a": 2.19}, "birefringence_at_long_wavelengths": 0.432, "birefringence_at_589_nm": 0.481, "abbe_number": null, "onset_of_direct_absorption_at_1_per_μm_eV": 2.76, "onset_above_band_gap_eV": 0.17, "onset_of_direct_absorption_at_10_per_μm_eV": 3.57, "direct_absorption_at_589_nm_per_μm": 0, "efficiency_of_an_ideal_solar_cell_0.5_μm_thick_by_direct_absorption_percent": 2.9}, "structure": {"cell": {"a": 22.742, "b": 3.739, "c": 20.885, "beta": 115.86}, "sites": [["N", "8f", 0.0515, 0.0575, 0.4458], ["H", "8f", 0.0032, 0.1882, 0.6904], ["H", "8f", 0.0516, 0.2119, 0.2158], ["H", "8f", 0.057, 0.0833, 0.6514], ["H", "8f", 0.1377, 0.142, 0.4411], ["H", "8f", 0.1531, 0.4517, 0.6837], ["H", "8f", 0.2419, 0.0439, 0.5324], ["H", "8f", 0.2274, 0.0077, 0.7742], ["Cu", "4a", 0, 0, 0], ["C", "8f", 0.0246, 0.0284, 0.1723], ["C", "8f", 0.1144, 0.0358, 0.4728], ["C", "8f", 0.128, 0.2837, 0.0837], ["C", "8f", 0.1546, 0.1149, 0.0409], ["C", "8f", 0.1727, 0.4192, 0.1506], ["C", "8f", 0.2226, 0.0883, 0.0654], ["C", "8f", 0.2394, 0.3876, 0.1742], ["C", "8f", 0.264, 0.2191, 0.1313], ["O", "8f", 0.0259, 0.2366, 0.3805], ["O", "8f", 0.0656, 0.3197, 0.0638], ["Br", "8f", 0.1444, 0.3518, 0.8343]], "relaxed_in": "r²SCAN+rVV10", "starting_structure": "a measured one from the Crystallography Open Database"}, "ground_state": {"method": "r²SCAN+rVV10", "program": "dft", "energy_above_hull_meV_per_atom": 392, "magnetic_order": "ferromagnetic", "kind_of_order_is_decided_in_this_method": false}, "notes_on_the_results": {"notes": ["Every transition is moved up by 1.34 eV, which makes the least direct gap 2.60 eV, as in HSE06. That is also its band gap, to within 0.02 eV.", "The transition across r²SCAN+rVV10's least direct gap, at the zone-boundary point k = (1, 0, 0), is forbidden or nearly so: its Kane energy 2|p|²/m is under 0.01 eV. The first transition at that point whose mean Kane energy is 1 eV or more lies 0.96 eV higher.", "Some polarisation reaches 1 per μm at 2.75 eV, and each has done so by 3.53 eV. But they don't all reach it at once until 3.78 eV.", "Up to 10 eV, the mean ε₂, smoothed by 0.1 eV, has 5 peaks, of which the lowest in energy and the most prominent are 2.6 at 4.1 eV, 5.0 at 5.2 eV, 2.8 at 6.2 eV and 3.2 at 9.8 eV.", "The mean index rises by 0.0649 from 656 to 486 nm, for an Abbe number of 14.5, which doesn't count, since the crystal absorbs at or near those wavelengths.", "Sunlight (AM1.5G) offers 5.1 mA/cm² above the band gap of 2.59 eV, of which a film 500 nm thick on a mirror, with no reflection at its front, absorbs 1.4. With only the radiative loss of a perfect absorber with that gap, a film's efficiency would be 2.9%. That is as uncertain as the absorption near the edge.", "The shift exceeds the gap that it corrects, so the strength of the absorption near the edge is uncertain. Where that absorption is strong, the index is uncertain too, even at long wavelengths. In a magnet one shift for all transitions is crude, and those within an ion's own shell, which colour many such crystals, are missing. Local fields, which are strong in a molecule or a molecular ion, would lower the index most along its bonds, and can halve the birefringence, though they hardly changed a carbonate's.", "The remaining notes are on the crystal's structure and ground state.", "The crystal's relaxation moved far from the starting structure.", "Its volume ends 7% smaller and its cell's a ends 8% shorter than in the measured structure from which it began. The calculation leaves out thermal and zero-point expansion.", "The magnetic order is undecided, since the lowest states are too close to rank with confidence."]}, "run_times": {"this_property": ["HSE06 single point with band energies (78 atoms, 12 k-points, bands at 3 k-points, spin-polarised): 80 s on 32 vCPUs (Intel Xeon).", "r²SCAN+rVV10 single point with independent-particle optics (78 atoms, 60 k-points, 337 bands, k·p interpolation between the k-points, spin-polarised): 5.0 min on 16 vCPUs (Intel Xeon).", "r²SCAN+rVV10 single point with independent-particle optics (78 atoms, 60 k-points, 1 k-point for the optics, 94 empty bands, spin-polarised): 4.2 min on 16 vCPUs (Intel Xeon).", "Together these used 3.2 vCPU-hours."]}}